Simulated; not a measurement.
{"material": "amorphous BeSiO₃ on 4H-SiC", "family": "amorphous insulators on GaN and silicon carbide", "design": {"channel": "4H-SiC", "host": "Be", "guest": "Si", "share": 0.5, "nitrogen": 0}, "what": "one periodic stack of amorphous BeSiO₃ and 4H-SiC(0001), with two interfaces", "formula": "Be24C120H24O84Si144", "method": "Quenched from the melt with the learned potential PET-MAD, and partly relaxed in r²SCAN with the channel's inner planes held. The barriers use this stack's line-up, HSE06 edges for the channel, and dielectric-dependent PBE0 edges for the vibrating glass. The channel is two mirrored halves, whose backs are capped with hydrogen and face each other across a gap.", "check_against_measurements": {"summary": "Barriers for holes were compared with 18 photoemission values from three groups, mostly of simple oxides on GaN. A change of insulator within one group's values was 0.63 eV off, against 1.03 eV for predicting no change, but among the metal oxides alone it was hardly better than predicting no change. Barriers for electrons failed the same check (1.6 eV off, no better than no change), and oxynitrides, the interface's own dipole and the other properties are unchecked.", "properties": {"barrier for holes": {"bar": "missed, with an error in a change of 0.63 eV, where 0.5 was allowed and predicting no change gives 1.03", "least_change_taken_as_resolved": "0.65 eV"}}, "failed": {"barrier for electrons": "an error in a change of 1.63 eV, against a bar of 0.50 and 1.60 for predicting no change"}}, "known_limit": "Against 12 measured cases on GaN and SiC, ten of this method's conduction edges were within about 0.8 eV, as often high as low. MgO's was about 3 eV too low, and that of an oxide of Al and Ti 1.5 eV too high. So a change in the barrier for electrons between insulators was no better than predicting none.", "caveats": ["By our own rule, a cell is partly crystallised if its cations' strongest Bragg peak is over half a perfect crystal's. Glassy ones have 0.15 to 0.4 of it, and some lie between.", "The hybrid's gaps of these glasses can miss those of real films by about 2 eV either way. Silica's is 9.9 eV against a measured 8.9 (Afanas'ev and Stesmans, 2000), and MgO's barriers on GaN are 2.3 eV for holes and 0.1 for electrons, against a measured 1.2 and 2.8 (Supardan and colleagues, 2019)."], "against_photoemission": "This very pair wasn't compared. In the check's SiO₂ on 4H-SiC, the insulator's conduction edge over the channel's valence edge is 0.13 eV above one group's measured value, and the barrier for holes is 0.88 eV above one group's measured value. This design may miss by another amount.", "quench_ps": 13.8, "partly_crystallised": false, "strongest_bragg_peak_of_the_cations": 0.136, "barriers_ev": {"electrons": 2.191, "holes": 3.654}, "r2scan_gap_at_one_k_point_ev": 2.16, "largest_force_left_ev_angstrom": 0.083, "structure_from_learned_potential": {"lattice_angstrom": [[9.228, 5.328, 0.0], [-9.228, 5.328, 0.0], [0.0, 0.0, 46.3]], "sites_fractional": [["Si", 0.9979, 0.5028, 0.5918], ["Si", 0.1713, 0.8386, 0.5906], ["Si", 0.0002, 0.0057, 0.5925], ["Si", 0.1659, 0.3343, 0.5899], ["Si", 0.335, 0.6691, 0.59], ["Si", 0.3384, 0.17, 0.5933], ["Si", 0.4978, 0.5046, 0.5936], ["Si", 0.6623, 0.8435, 0.5922], ["Si", 0.5018, 0.0043, 0.5901], ["Si", 0.6664, 0.3365, 0.591], ["Si", 0.8357, 0.6678, 0.5935], ["Si", 0.835, 0.1713, 0.5911], ["C", 0.1667, 0.668, 0.5783], ["C", 0.3363, 0.0056, 0.5776], ["C", 0.1697, 0.1675, 0.5786], ["C", 0.3332, 0.5013, 0.578], ["C", 0.4972, 0.8364, 0.5766], ["C", 0.4991, 0.3391, 0.5789], ["C", 0.6675, 0.6723, 0.5812], ["C", 0.8337, 0.0033, 0.5782], ["C", 0.6688, 0.1698, 0.5776], ["C", 0.8331, 0.5034, 0.5779], ["C", 0.0001, 0.837, 0.5797], ["C", 0.0002, 0.3378, 0.5776], ["Si", 0.1665, 0.6666, 0.5374], ["Si", 0.3339, 0.0013, 0.5372], ["Si", 0.1676, 0.1663, 0.5377], ["Si", 0.3335, 0.4998, 0.5372], ["Si", 0.4996, 0.8341, 0.5367], ["Si", 0.4993, 0.3346, 0.5379], ["Si", 0.667, 0.6674, 0.5386], ["Si", 0.8333, 0.0003, 0.5375], ["Si", 0.6673, 0.1671, 0.5372], ["Si", 0.8332, 0.5006, 0.5374], ["Si", 0.9994, 0.834, 0.538], ["Si", 0.9997, 0.3342, 0.5372], ["C", 0.1667, 0.5, 0.524], ["C", 0.3333, 0.8333, 0.524], ["C", 0.1667, 1.0, 0.524], ["C", 0.3333, 0.3333, 0.524], ["C", 0.5, 0.6667, 0.524], ["C", 0.5, 0.1667, 0.524], ["C", 0.6667, 0.5, 0.524], ["C", 0.8333, 0.8333, 0.524], ["C", 0.6667, 1.0, 0.524], ["C", 0.8333, 0.3333, 0.524], ["C", 0.0, 0.6667, 0.524], ["C", 0.0, 0.1667, 0.524], ["Si", 0.1667, 0.5, 0.4831], ["Si", 0.3333, 0.8333, 0.4831], ["Si", 0.1667, 1.0, 0.4831], ["Si", 0.3333, 0.3333, 0.4831], ["Si", 0.5, 0.6667, 0.4831], ["Si", 0.5, 0.1667, 0.4831], ["Si", 0.6667, 0.5, 0.4831], ["Si", 0.8333, 0.8333, 0.4831], ["Si", 0.6667, 1.0, 0.4831], ["Si", 0.8333, 0.3333, 0.4831], ["Si", 0.0, 0.6667, 0.4831], ["Si", 0.0, 0.1667, 0.4831], ["C", 0.1667, 0.6667, 0.4695], ["C", 0.3333, 0.0, 0.4695], ["C", 0.1667, 0.1667, 0.4695], ["C", 0.3333, 0.5, 0.4695], ["C", 0.5, 0.8333, 0.4695], ["C", 0.5, 0.3333, 0.4695], ["C", 0.6667, 0.6667, 0.4695], ["C", 0.8333, 0.0, 0.4695], ["C", 0.6667, 0.1667, 0.4695], ["C", 0.8333, 0.5, 0.4695], ["C", 0.0, 0.8333, 0.4695], ["C", 0.0, 0.3333, 0.4695], ["Si", 0.1667, 0.6667, 0.4287], ["Si", 0.3333, 0.0, 0.4287], ["Si", 0.1667, 0.1667, 0.4287], ["Si", 0.3333, 0.5, 0.4287], ["Si", 0.5, 0.8333, 0.4287], ["Si", 0.5, 0.3333, 0.4287], ["Si", 0.6667, 0.6667, 0.4287], ["Si", 0.8333, 0.0, 0.4287], ["Si", 0.6667, 0.1667, 0.4287], ["Si", 0.8333, 0.5, 0.4287], ["Si", 0.0, 0.8333, 0.4287], ["Si", 0.0, 0.3333, 0.4287], ["C", 1.0, 0.5, 0.4153], ["C", 0.1667, 0.8333, 0.4153], ["C", 0.0, 0.0, 0.4153], ["C", 0.1667, 0.3333, 0.4153], ["C", 0.3333, 0.6667, 0.4153], ["C", 0.3333, 0.1667, 0.4153], ["C", 0.5, 0.5, 0.4153], ["C", 0.6667, 0.8333, 0.4153], ["C", 0.5, 1.0, 0.4153], ["C", 0.6667, 0.3333, 0.4153], ["C", 0.8333, 0.6667, 0.4153], ["C", 0.8333, 0.1667, 0.4153], ["Si", 1.0, 0.5, 0.3744], ["Si", 0.1667, 0.8333, 0.3744], ["Si", 0.0, 0.0, 0.3744], ["Si", 0.1667, 0.3333, 0.3744], ["Si", 0.3333, 0.6667, 0.3744], ["Si", 0.3333, 0.1667, 0.3744], ["Si", 0.5, 0.5, 0.3744], ["Si", 0.6667, 0.8333, 0.3744], ["Si", 0.5, 1.0, 0.3744], ["Si", 0.6667, 0.3333, 0.3744], ["Si", 0.8333, 0.6667, 0.3744], ["Si", 0.8333, 0.1667, 0.3744], ["C", 0.1667, 0.6667, 0.3607], ["C", 0.3333, 0.0, 0.3607], ["C", 0.1667, 0.1667, 0.3607], ["C", 0.3333, 0.5, 0.3607], ["C", 0.5, 0.8333, 0.3607], ["C", 0.5, 0.3333, 0.3607], ["C", 0.6667, 0.6667, 0.3607], ["C", 0.8333, 0.0, 0.3607], ["C", 0.6667, 0.1667, 0.3607], ["C", 0.8333, 0.5, 0.3607], ["C", 0.0, 0.8333, 0.3607], ["C", 0.0, 0.3333, 0.3607], ["H", 0.1667, 0.6667, 0.3376], ["H", 0.3333, 0.0, 0.3376], ["H", 0.1667, 0.1667, 0.3376], ["H", 0.3333, 0.5, 0.3376], ["H", 0.5, 0.8333, 0.3376], ["H", 0.5, 0.3333, 0.3376], ["H", 0.6667, 0.6667, 0.3376], ["H", 0.8333, 0.0, 0.3376], ["H", 0.6667, 0.1667, 0.3376], ["H", 0.8333, 0.5, 0.3376], ["H", 0.0, 0.8333, 0.3376], ["H", 0.0, 0.3333, 0.3376], ["Si", 0.0014, 0.5088, 0.9984], ["Si", 0.1672, 0.835, 0.0016], ["Si", 0.0016, 0.0104, 0.9991], ["Si", 0.1656, 0.3357, 0.0023], ["Si", 0.3321, 0.6655, 0.0006], ["Si", 0.3314, 0.1667, 0.001], ["Si", 0.4972, 0.5014, 0.0007], ["Si", 0.6653, 0.836, 0.9995], ["Si", 0.4985, 0.0029, 0.0003], ["Si", 0.6697, 0.3339, 0.9981], ["Si", 0.8277, 0.6753, 0.9958], ["Si", 0.8319, 0.1667, 0.9984], ["C", 0.1679, 0.6694, 0.014], ["C", 0.3323, 0.0011, 0.0149], ["C", 0.1681, 0.1702, 0.0146], ["C", 0.3331, 0.5024, 0.0154], ["C", 0.4984, 0.835, 0.0126], ["C", 0.5012, 0.3346, 0.0123], ["C", 0.6646, 0.669, 0.013], ["C", 0.8316, 0.0018, 0.0134], ["C", 0.6664, 0.1668, 0.0133], ["C", 0.8327, 0.5078, 0.0112], ["C", 0.9985, 0.837, 0.0113], ["C", 0.9968, 0.3369, 0.0126], ["Si", 0.1668, 0.6667, 0.0546], ["Si", 0.3333, 0.0001, 0.055], ["Si", 0.1668, 0.167, 0.0548], ["Si", 0.3335, 0.5006, 0.0552], ["Si", 0.5, 0.8337, 0.0541], ["Si", 0.5005, 0.3336, 0.0539], ["Si", 0.667, 0.667, 0.054], ["Si", 0.8329, 0.0005, 0.054], ["Si", 0.667, 0.1667, 0.054], ["Si", 0.8331, 0.502, 0.053], ["Si", 0.9989, 0.8333, 0.0535], ["Si", 0.9986, 0.3339, 0.0539], ["C", 0.1667, 0.5, 0.0679], ["C", 0.3333, 0.8333, 0.0679], ["C", 0.1667, 1.0, 0.0679], ["C", 0.3333, 0.3333, 0.0679], ["C", 0.5, 0.6667, 0.0679], ["C", 0.5, 0.1667, 0.0679], ["C", 0.6667, 0.5, 0.0679], ["C", 0.8333, 0.8333, 0.0679], ["C", 0.6667, 1.0, 0.0679], ["C", 0.8333, 0.3333, 0.0679], ["C", 0.0, 0.6667, 0.0679], ["C", 0.0, 0.1667, 0.0679], ["Si", 0.1667, 0.5, 0.1088], ["Si", 0.3333, 0.8333, 0.1088], ["Si", 0.1667, 1.0, 0.1088], ["Si", 0.3333, 0.3333, 0.1088], ["Si", 0.5, 0.6667, 0.1088], ["Si", 0.5, 0.1667, 0.1088], ["Si", 0.6667, 0.5, 0.1088], ["Si", 0.8333, 0.8333, 0.1088], ["Si", 0.6667, 1.0, 0.1088], ["Si", 0.8333, 0.3333, 0.1088], ["Si", 0.0, 0.6667, 0.1088], ["Si", 0.0, 0.1667, 0.1088], ["C", 0.1667, 0.6667, 0.1224], ["C", 0.3333, 0.0, 0.1224], ["C", 0.1667, 0.1667, 0.1224], ["C", 0.3333, 0.5, 0.1224], ["C", 0.5, 0.8333, 0.1224], ["C", 0.5, 0.3333, 0.1224], ["C", 0.6667, 0.6667, 0.1224], ["C", 0.8333, 0.0, 0.1224], ["C", 0.6667, 0.1667, 0.1224], ["C", 0.8333, 0.5, 0.1224], ["C", 0.0, 0.8333, 0.1224], ["C", 0.0, 0.3333, 0.1224], ["Si", 0.1667, 0.6667, 0.1632], ["Si", 0.3333, 0.0, 0.1632], ["Si", 0.1667, 0.1667, 0.1632], ["Si", 0.3333, 0.5, 0.1632], ["Si", 0.5, 0.8333, 0.1632], ["Si", 0.5, 0.3333, 0.1632], ["Si", 0.6667, 0.6667, 0.1632], ["Si", 0.8333, 0.0, 0.1632], ["Si", 0.6667, 0.1667, 0.1632], ["Si", 0.8333, 0.5, 0.1632], ["Si", 0.0, 0.8333, 0.1632], ["Si", 0.0, 0.3333, 0.1632], ["C", 1.0, 0.5, 0.1766], ["C", 0.1667, 0.8333, 0.1766], ["C", 0.0, 0.0, 0.1766], ["C", 0.1667, 0.3333, 0.1766], ["C", 0.3333, 0.6667, 0.1766], ["C", 0.3333, 0.1667, 0.1766], ["C", 0.5, 0.5, 0.1766], ["C", 0.6667, 0.8333, 0.1766], ["C", 0.5, 1.0, 0.1766], ["C", 0.6667, 0.3333, 0.1766], ["C", 0.8333, 0.6667, 0.1766], ["C", 0.8333, 0.1667, 0.1766], ["Si", 1.0, 0.5, 0.2175], ["Si", 0.1667, 0.8333, 0.2175], ["Si", 0.0, 0.0, 0.2175], ["Si", 0.1667, 0.3333, 0.2175], ["Si", 0.3333, 0.6667, 0.2175], ["Si", 0.3333, 0.1667, 0.2175], ["Si", 0.5, 0.5, 0.2175], ["Si", 0.6667, 0.8333, 0.2175], ["Si", 0.5, 1.0, 0.2175], ["Si", 0.6667, 0.3333, 0.2175], ["Si", 0.8333, 0.6667, 0.2175], ["Si", 0.8333, 0.1667, 0.2175], ["C", 0.1667, 0.6667, 0.2311], ["C", 0.3333, 0.0, 0.2311], ["C", 0.1667, 0.1667, 0.2311], ["C", 0.3333, 0.5, 0.2311], ["C", 0.5, 0.8333, 0.2311], ["C", 0.5, 0.3333, 0.2311], ["C", 0.6667, 0.6667, 0.2311], ["C", 0.8333, 0.0, 0.2311], ["C", 0.6667, 0.1667, 0.2311], ["C", 0.8333, 0.5, 0.2311], ["C", 0.0, 0.8333, 0.2311], ["C", 0.0, 0.3333, 0.2311], ["H", 0.1667, 0.6667, 0.2543], ["H", 0.3333, 0.0, 0.2543], ["H", 0.1667, 0.1667, 0.2543], ["H", 0.3333, 0.5, 0.2543], ["H", 0.5, 0.8333, 0.2543], ["H", 0.5, 0.3333, 0.2543], ["H", 0.6667, 0.6667, 0.2543], ["H", 0.8333, 0.0, 0.2543], ["H", 0.6667, 0.1667, 0.2543], ["H", 0.8333, 0.5, 0.2543], ["H", 0.0, 0.8333, 0.2543], ["H", 0.0, 0.3333, 0.2543], ["Be", 0.6295, 0.8935, 0.7546], ["O", 0.2222, 0.9862, 0.6733], ["Si", 0.4775, 0.5304, 0.8283], ["O", 0.6619, 0.8333, 0.964], ["Be", 0.6655, 0.8784, 0.688], ["O", 0.6269, 0.6901, 0.9137], ["O", 0.3717, 0.0559, 0.8265], ["O", 0.8496, 0.6554, 0.6291], ["O", 0.2586, 0.8394, 0.8711], ["O", 0.5553, 0.4226, 0.6988], ["O", 0.062, 0.6983, 0.6693], ["Be", 0.1198, 0.3058, 0.7529], ["O", 0.464, 0.4317, 0.7433], ["Be", 0.2023, 0.3001, 0.8099], ["O", 0.8049, 0.2393, 0.6983], ["O", 0.0814, 0.4243, 0.7596], ["O", 0.5652, 0.2043, 0.6726], ["Si", 0.6164, 0.3817, 0.7979], ["Si", 0.17, 0.3324, 0.9011], ["O", 0.1627, 0.7122, 0.915], ["O", 0.1905, 0.8403, 0.9648], ["Si", 0.2025, 0.0087, 0.7435], ["O", 0.0623, 0.2096, 0.8248], ["O", 0.227, 0.2475, 0.883], ["Si", 0.1829, 0.8646, 0.9], ["O", 0.9496, 0.7359, 0.7807], ["Be", 0.3461, 0.2891, 0.8621], ["O", 0.4743, 0.9999, 0.9647], ["O", 0.5158, 0.8748, 0.732], ["O", 0.4749, 0.2664, 0.8651], ["O", 0.6372, 0.8712, 0.6256], ["O", 0.481, 0.5161, 0.6295], ["O", 0.9204, 0.9416, 0.8054], ["O", 0.8142, 0.471, 0.6739], ["O", 0.3391, 0.3668, 0.8324], ["O", 0.8113, 0.703, 0.9602], ["O", 0.8041, 0.9243, 0.7037], ["O", 0.3265, 0.7608, 0.7743], ["O", 0.3079, 0.2606, 0.6793], ["Be", 0.2362, 0.5192, 0.7013], ["O", 0.5617, 0.0632, 0.8568], ["O", 0.6364, 0.9947, 0.6735], ["O", 0.5409, 0.6148, 0.8584], ["O", 0.0439, 0.4409, 0.7034], ["Si", 0.9231, 0.2844, 0.8982], ["O", 0.2439, 0.6506, 0.7235], ["O", 0.036, 0.9558, 0.7343], ["O", 0.8325, 0.1676, 0.9627], ["O", 0.2513, 0.386, 0.7144], ["Si", 0.3255, 0.4916, 0.9537], ["O", 0.6461, 0.2864, 0.8213], ["O", 0.8587, 0.1792, 0.6267], ["O", 0.1847, 0.3518, 0.9674], ["Be", 0.7702, 0.9358, 0.7938], ["O", 0.3579, 0.8375, 0.6647], ["O", 0.0068, 0.041, 0.9655], ["O", 0.0825, 0.4064, 0.8852], ["O", 0.7971, 0.9602, 0.7582], ["Be", 0.6369, 0.3693, 0.6787], ["O", 0.3141, 0.9969, 0.9182], ["Si", 0.9088, 0.0002, 0.7307], ["Si", 0.9433, 0.0517, 0.8332], ["O", 0.9403, 0.9887, 0.8638], ["Si", 0.2112, 0.8455, 0.6595], ["Be", 0.5294, 0.1831, 0.6394], ["Be", 0.3355, 0.1009, 0.7978], ["Be", 0.3613, 0.9131, 0.8446], ["O", 0.1825, 0.843, 0.6249], ["O", 0.0114, 0.2131, 0.9175], ["O", 0.6843, 0.3213, 0.964], ["Be", 0.0164, 0.8892, 0.7897], ["Si", 0.0747, 0.5242, 0.7358], ["O", 0.5305, 0.7379, 0.6689], ["Si", 0.5208, 0.1817, 0.844], ["Si", 0.9263, 0.5862, 0.6495], ["O", 0.3583, 0.6745, 0.6253], ["O", 0.3633, 0.1671, 0.6287], ["O", 0.8542, 0.933, 0.9222], ["Si", 0.3324, 0.0022, 0.9524], ["O", 0.6465, 0.8858, 0.8753], ["O", 0.6036, 0.5146, 0.8117], ["O", 0.4125, 0.6006, 0.806], ["Be", 0.7813, 0.277, 0.948], ["Be", 0.6623, 0.1435, 0.683], ["O", 0.1932, 0.0046, 0.7797], ["O", 0.773, 0.0282, 0.8269], ["Si", 0.3787, 0.3305, 0.7126], ["Be", 0.9545, 0.2433, 0.7027], ["Be", 0.2671, 0.7116, 0.8901], ["O", 0.2736, 0.909, 0.7344], ["O", 0.2794, 0.4992, 0.6696], ["Be", 0.1247, 0.6756, 0.9473], ["O", 0.451, 0.2575, 0.7857], ["O", 0.9871, 0.5081, 0.6272], ["Be", 0.8844, 0.3994, 0.6924], ["O", 0.7526, 0.6378, 0.7373], ["O", 0.3005, 0.4537, 0.9202], ["Si", 0.5189, 0.8887, 0.6491], ["O", 0.1486, 0.3178, 0.6251], ["O", 0.8297, 0.3257, 0.9175], ["O", 0.8276, 0.1753, 0.8729], ["O", 0.3229, 0.1375, 0.9657], ["Si", 0.4304, 0.7583, 0.8001], ["O", 0.5955, 0.8529, 0.787], ["O", 0.4755, 0.5037, 0.9654], ["O", 0.744, 0.4496, 0.7743], ["Si", 0.0024, 0.1824, 0.6399], ["Be", 0.2949, 0.1344, 0.6608], ["Si", 0.4163, 0.5987, 0.6492], ["O", 0.4019, 0.8178, 0.8286], ["Be", 0.3665, 0.3139, 0.7655], ["Si", 0.8527, 0.6094, 0.759], ["O", 0.5088, 0.0157, 0.6261], ["Be", 0.6113, 0.5162, 0.7279], ["O", 0.9953, 0.1788, 0.73], ["O", 0.0005, 0.0352, 0.628], ["Si", 0.3478, 0.8094, 0.7407], ["Si", 0.7415, 0.7845, 0.9399], ["Si", 0.5484, 0.7178, 0.8857], ["O", 0.3111, 0.1764, 0.733], ["Be", 0.9473, 0.938, 0.894], ["O", 0.0413, 0.8707, 0.8978], ["O", 0.2207, 0.2935, 0.7764], ["O", 0.391, 0.6904, 0.8917], ["O", 0.3245, 0.6397, 0.9646], ["Be", 0.2063, 0.3263, 0.6799], ["O", 0.022, 0.5413, 0.9639], ["O", 0.9638, 0.5814, 0.7384], ["O", 0.6544, 0.322, 0.6252], ["Be", 0.9314, 0.0856, 0.9429], ["O", 0.0328, 0.2218, 0.6736], ["Si", 0.6984, 0.0331, 0.8584]]}, "structure_after_r2scan": {"lattice_angstrom": [[9.228, 5.328, 0.0], [-9.228, 5.328, 0.0], [0.0, 0.0, 46.3]], "sites_fractional": [["Si", 0.9986, 0.499, 0.5917], ["Si", 0.1718, 0.8347, 0.5911], ["Si", 0.0008, 0.0018, 0.5923], ["Si", 0.1664, 0.331, 0.5901], ["Si", 0.3357, 0.6657, 0.5901], ["Si", 0.3387, 0.1655, 0.5935], ["Si", 0.4986, 0.5005, 0.5934], ["Si", 0.6635, 0.8395, 0.5923], ["Si", 0.5022, 0.0002, 0.5903], ["Si", 0.6667, 0.3329, 0.5916], ["Si", 0.8366, 0.6637, 0.5941], ["Si", 0.8359, 0.168, 0.5915], ["C", 0.1674, 0.6651, 0.5785], ["C", 0.3363, 0.0014, 0.5778], ["C", 0.1705, 0.1648, 0.5787], ["C", 0.3335, 0.4982, 0.5781], ["C", 0.4981, 0.8332, 0.5768], ["C", 0.4998, 0.3354, 0.5791], ["C", 0.6688, 0.6692, 0.5815], ["C", 0.834, 0.0001, 0.5783], ["C", 0.6693, 0.1668, 0.5781], ["C", 0.8332, 0.4998, 0.5782], ["C", 0.0009, 0.8334, 0.5801], ["C", 0.0008, 0.3347, 0.5778], ["Si", 0.1668, 0.6661, 0.5375], ["Si", 0.3339, 0.0006, 0.5373], ["Si", 0.1679, 0.1659, 0.5377], ["Si", 0.3333, 0.4993, 0.5373], ["Si", 0.4995, 0.8336, 0.5368], ["Si", 0.4993, 0.3338, 0.538], ["Si", 0.6674, 0.667, 0.5387], ["Si", 0.8332, 0.9998, 0.5376], ["Si", 0.6675, 0.1666, 0.5374], ["Si", 0.833, 0.5, 0.5376], ["Si", 0.9996, 0.8333, 0.5382], ["Si", 0.9997, 0.3337, 0.5372], ["C", 0.1667, 0.5, 0.524], ["C", 0.3333, 0.8333, 0.524], ["C", 0.1667, 1.0, 0.524], ["C", 0.3333, 0.3333, 0.524], ["C", 0.5, 0.6667, 0.524], ["C", 0.5, 0.1667, 0.524], ["C", 0.6667, 0.5, 0.524], ["C", 0.8333, 0.8333, 0.524], ["C", 0.6667, 1.0, 0.524], ["C", 0.8333, 0.3333, 0.524], ["C", 0.0, 0.6667, 0.524], ["C", 0.0, 0.1667, 0.524], ["Si", 0.1667, 0.5, 0.4831], ["Si", 0.3333, 0.8333, 0.4831], ["Si", 0.1667, 1.0, 0.4831], ["Si", 0.3333, 0.3333, 0.4831], ["Si", 0.5, 0.6667, 0.4831], ["Si", 0.5, 0.1667, 0.4831], ["Si", 0.6667, 0.5, 0.4831], ["Si", 0.8333, 0.8333, 0.4831], ["Si", 0.6667, 1.0, 0.4831], ["Si", 0.8333, 0.3333, 0.4831], ["Si", 0.0, 0.6667, 0.4831], ["Si", 0.0, 0.1667, 0.4831], ["C", 0.1667, 0.6667, 0.4695], ["C", 0.3333, 0.0, 0.4695], ["C", 0.1667, 0.1667, 0.4695], ["C", 0.3333, 0.5, 0.4695], ["C", 0.5, 0.8333, 0.4695], ["C", 0.5, 0.3333, 0.4695], ["C", 0.6667, 0.6667, 0.4695], ["C", 0.8333, 0.0, 0.4695], ["C", 0.6667, 0.1667, 0.4695], ["C", 0.8333, 0.5, 0.4695], ["C", 0.0, 0.8333, 0.4695], ["C", 0.0, 0.3333, 0.4695], ["Si", 0.1667, 0.6667, 0.4287], ["Si", 0.3333, 0.0, 0.4287], ["Si", 0.1667, 0.1667, 0.4287], ["Si", 0.3333, 0.5, 0.4287], ["Si", 0.5, 0.8333, 0.4287], ["Si", 0.5, 0.3333, 0.4287], ["Si", 0.6667, 0.6667, 0.4287], ["Si", 0.8333, 0.0, 0.4287], ["Si", 0.6667, 0.1667, 0.4287], ["Si", 0.8333, 0.5, 0.4287], ["Si", 0.0, 0.8333, 0.4287], ["Si", 0.0, 0.3333, 0.4287], ["C", 1.0, 0.5, 0.4153], ["C", 0.1667, 0.8333, 0.4153], ["C", 0.0, 0.0, 0.4153], ["C", 0.1667, 0.3333, 0.4153], ["C", 0.3333, 0.6667, 0.4153], ["C", 0.3333, 0.1667, 0.4153], ["C", 0.5, 0.5, 0.4153], ["C", 0.6667, 0.8333, 0.4153], ["C", 0.5, 1.0, 0.4153], ["C", 0.6667, 0.3333, 0.4153], ["C", 0.8333, 0.6667, 0.4153], ["C", 0.8333, 0.1667, 0.4153], ["Si", 1.0, 0.5, 0.3744], ["Si", 0.1667, 0.8333, 0.3744], ["Si", 0.0, 0.0, 0.3744], ["Si", 0.1667, 0.3333, 0.3744], ["Si", 0.3333, 0.6667, 0.3744], ["Si", 0.3333, 0.1667, 0.3744], ["Si", 0.5, 0.5, 0.3744], ["Si", 0.6667, 0.8333, 0.3744], ["Si", 0.5, 1.0, 0.3744], ["Si", 0.6667, 0.3333, 0.3744], ["Si", 0.8333, 0.6667, 0.3744], ["Si", 0.8333, 0.1667, 0.3744], ["C", 0.1667, 0.6667, 0.3607], ["C", 0.3333, 0.0, 0.3607], ["C", 0.1667, 0.1667, 0.3607], ["C", 0.3333, 0.5, 0.3607], ["C", 0.5, 0.8333, 0.3607], ["C", 0.5, 0.3333, 0.3607], ["C", 0.6667, 0.6667, 0.3607], ["C", 0.8333, 0.0, 0.3607], ["C", 0.6667, 0.1667, 0.3607], ["C", 0.8333, 0.5, 0.3607], ["C", 0.0, 0.8333, 0.3607], ["C", 0.0, 0.3333, 0.3607], ["H", 0.1667, 0.6667, 0.3376], ["H", 0.3333, 0.0, 0.3376], ["H", 0.1667, 0.1667, 0.3376], ["H", 0.3333, 0.5, 0.3376], ["H", 0.5, 0.8333, 0.3376], ["H", 0.5, 0.3333, 0.3376], ["H", 0.6667, 0.6667, 0.3376], ["H", 0.8333, 0.0, 0.3376], ["H", 0.6667, 0.1667, 0.3376], ["H", 0.8333, 0.5, 0.3376], ["H", 0.0, 0.8333, 0.3376], ["H", 0.0, 0.3333, 0.3376], ["Si", 0.0008, 0.5043, 0.9988], ["Si", 0.1676, 0.8321, 0.0018], ["Si", 0.0007, 0.0053, 0.9995], ["Si", 0.1633, 0.3315, 0.0029], ["Si", 0.33, 0.663, 0.0013], ["Si", 0.3305, 0.1633, 0.0008], ["Si", 0.496, 0.4993, 0.0009], ["Si", 0.6672, 0.8333, 0.9988], ["Si", 0.4999, 0.0021, 0.0005], ["Si", 0.669, 0.332, 0.998], ["Si", 0.8281, 0.669, 0.9968], ["Si", 0.8305, 0.1664, 0.999], ["C", 0.1672, 0.6669, 0.0144], ["C", 0.3326, 0.9991, 0.015], ["C", 0.167, 0.1666, 0.0145], ["C", 0.3318, 0.5, 0.0154], ["C", 0.4993, 0.8326, 0.0119], ["C", 0.4998, 0.3327, 0.012], ["C", 0.6644, 0.6662, 0.013], ["C", 0.8314, 0.9996, 0.0131], ["C", 0.6651, 0.1658, 0.0138], ["C", 0.8324, 0.5038, 0.0117], ["C", 0.9985, 0.8335, 0.0116], ["C", 0.9968, 0.3344, 0.0133], ["Si", 0.1666, 0.6663, 0.0548], ["Si", 0.3334, 0.9999, 0.055], ["Si", 0.1667, 0.1663, 0.0548], ["Si", 0.3332, 0.5003, 0.0553], ["Si", 0.5003, 0.8333, 0.0539], ["Si", 0.5003, 0.3331, 0.0537], ["Si", 0.6668, 0.6665, 0.0539], ["Si", 0.8327, 1.0, 0.0538], ["Si", 0.6665, 0.1665, 0.0541], ["Si", 0.833, 0.501, 0.0532], ["Si", 0.999, 0.8327, 0.0536], ["Si", 0.9986, 0.3335, 0.0541], ["C", 0.1667, 0.5, 0.0679], ["C", 0.3333, 0.8333, 0.0679], ["C", 0.1667, 1.0, 0.0679], ["C", 0.3333, 0.3333, 0.0679], ["C", 0.5, 0.6667, 0.0679], ["C", 0.5, 0.1667, 0.0679], ["C", 0.6667, 0.5, 0.0679], ["C", 0.8333, 0.8333, 0.0679], ["C", 0.6667, 1.0, 0.0679], ["C", 0.8333, 0.3333, 0.0679], ["C", 0.0, 0.6667, 0.0679], ["C", 0.0, 0.1667, 0.0679], ["Si", 0.1667, 0.5, 0.1088], ["Si", 0.3333, 0.8333, 0.1088], ["Si", 0.1667, 1.0, 0.1088], ["Si", 0.3333, 0.3333, 0.1088], ["Si", 0.5, 0.6667, 0.1088], ["Si", 0.5, 0.1667, 0.1088], ["Si", 0.6667, 0.5, 0.1088], ["Si", 0.8333, 0.8333, 0.1088], ["Si", 0.6667, 1.0, 0.1088], ["Si", 0.8333, 0.3333, 0.1088], ["Si", 0.0, 0.6667, 0.1088], ["Si", 0.0, 0.1667, 0.1088], ["C", 0.1667, 0.6667, 0.1224], ["C", 0.3333, 0.0, 0.1224], ["C", 0.1667, 0.1667, 0.1224], ["C", 0.3333, 0.5, 0.1224], ["C", 0.5, 0.8333, 0.1224], ["C", 0.5, 0.3333, 0.1224], ["C", 0.6667, 0.6667, 0.1224], ["C", 0.8333, 0.0, 0.1224], ["C", 0.6667, 0.1667, 0.1224], ["C", 0.8333, 0.5, 0.1224], ["C", 0.0, 0.8333, 0.1224], ["C", 0.0, 0.3333, 0.1224], ["Si", 0.1667, 0.6667, 0.1632], ["Si", 0.3333, 0.0, 0.1632], ["Si", 0.1667, 0.1667, 0.1632], ["Si", 0.3333, 0.5, 0.1632], ["Si", 0.5, 0.8333, 0.1632], ["Si", 0.5, 0.3333, 0.1632], ["Si", 0.6667, 0.6667, 0.1632], ["Si", 0.8333, 0.0, 0.1632], ["Si", 0.6667, 0.1667, 0.1632], ["Si", 0.8333, 0.5, 0.1632], ["Si", 0.0, 0.8333, 0.1632], ["Si", 0.0, 0.3333, 0.1632], ["C", 1.0, 0.5, 0.1766], ["C", 0.1667, 0.8333, 0.1766], ["C", 0.0, 0.0, 0.1766], ["C", 0.1667, 0.3333, 0.1766], ["C", 0.3333, 0.6667, 0.1766], ["C", 0.3333, 0.1667, 0.1766], ["C", 0.5, 0.5, 0.1766], ["C", 0.6667, 0.8333, 0.1766], ["C", 0.5, 1.0, 0.1766], ["C", 0.6667, 0.3333, 0.1766], ["C", 0.8333, 0.6667, 0.1766], ["C", 0.8333, 0.1667, 0.1766], ["Si", 1.0, 0.5, 0.2175], ["Si", 0.1667, 0.8333, 0.2175], ["Si", 0.0, 0.0, 0.2175], ["Si", 0.1667, 0.3333, 0.2175], ["Si", 0.3333, 0.6667, 0.2175], ["Si", 0.3333, 0.1667, 0.2175], ["Si", 0.5, 0.5, 0.2175], ["Si", 0.6667, 0.8333, 0.2175], ["Si", 0.5, 1.0, 0.2175], ["Si", 0.6667, 0.3333, 0.2175], ["Si", 0.8333, 0.6667, 0.2175], ["Si", 0.8333, 0.1667, 0.2175], ["C", 0.1667, 0.6667, 0.2311], ["C", 0.3333, 0.0, 0.2311], ["C", 0.1667, 0.1667, 0.2311], ["C", 0.3333, 0.5, 0.2311], ["C", 0.5, 0.8333, 0.2311], ["C", 0.5, 0.3333, 0.2311], ["C", 0.6667, 0.6667, 0.2311], ["C", 0.8333, 0.0, 0.2311], ["C", 0.6667, 0.1667, 0.2311], ["C", 0.8333, 0.5, 0.2311], ["C", 0.0, 0.8333, 0.2311], ["C", 0.0, 0.3333, 0.2311], ["H", 0.1667, 0.6667, 0.2543], ["H", 0.3333, 0.0, 0.2543], ["H", 0.1667, 0.1667, 0.2543], ["H", 0.3333, 0.5, 0.2543], ["H", 0.5, 0.8333, 0.2543], ["H", 0.5, 0.3333, 0.2543], ["H", 0.6667, 0.6667, 0.2543], ["H", 0.8333, 0.0, 0.2543], ["H", 0.6667, 0.1667, 0.2543], ["H", 0.8333, 0.5, 0.2543], ["H", 0.0, 0.8333, 0.2543], ["H", 0.0, 0.3333, 0.2543], ["Be", 0.632, 0.8644, 0.7548], ["O", 0.2233, 0.9735, 0.6744], ["Si", 0.4779, 0.4989, 0.8283], ["O", 0.669, 0.826, 0.963], ["Be", 0.6697, 0.8635, 0.6867], ["O", 0.6307, 0.6681, 0.9139], ["O", 0.3749, 0.0259, 0.8266], ["O", 0.8514, 0.6481, 0.6298], ["O", 0.2677, 0.8186, 0.872], ["O", 0.5595, 0.4058, 0.6993], ["O", 0.0635, 0.6867, 0.6698], ["Be", 0.1188, 0.2794, 0.7542], ["O", 0.466, 0.4064, 0.7441], ["Be", 0.2059, 0.2705, 0.81], ["O", 0.8093, 0.2244, 0.6986], ["O", 0.0841, 0.4006, 0.7601], ["O", 0.5691, 0.191, 0.6729], ["Si", 0.6164, 0.3512, 0.7979], ["Si", 0.1687, 0.3159, 0.9012], ["O", 0.1853, 0.6976, 0.9169], ["O", 0.1983, 0.8343, 0.9655], ["Si", 0.2046, 0.9857, 0.7433], ["O", 0.0655, 0.1793, 0.8246], ["O", 0.2315, 0.233, 0.8842], ["Si", 0.1896, 0.8403, 0.901], ["O", 0.9561, 0.7047, 0.7817], ["Be", 0.346, 0.26, 0.863], ["O", 0.4785, 0.0013, 0.9648], ["O", 0.5189, 0.852, 0.7331], ["O", 0.4693, 0.2291, 0.8665], ["O", 0.6397, 0.8641, 0.626], ["O", 0.4817, 0.5073, 0.6292], ["O", 0.9217, 0.9105, 0.8046], ["O", 0.8192, 0.4578, 0.6742], ["O", 0.3417, 0.334, 0.8325], ["O", 0.8099, 0.6867, 0.961], ["O", 0.8073, 0.9054, 0.703], ["O", 0.3303, 0.7362, 0.7751], ["O", 0.3117, 0.2452, 0.6793], ["Be", 0.2409, 0.5025, 0.7014], ["O", 0.5665, 0.0363, 0.8573], ["O", 0.6367, 0.9805, 0.674], ["O", 0.5443, 0.5802, 0.8585], ["O", 0.0489, 0.4219, 0.7036], ["Si", 0.9177, 0.2594, 0.8986], ["O", 0.2464, 0.629, 0.7245], ["O", 0.0368, 0.9316, 0.7346], ["O", 0.8242, 0.1708, 0.9642], ["O", 0.2594, 0.3719, 0.7141], ["Si", 0.318, 0.4837, 0.9539], ["O", 0.6454, 0.2597, 0.8223], ["O", 0.8608, 0.1738, 0.6272], ["O", 0.1808, 0.3444, 0.968], ["Be", 0.7738, 0.9042, 0.793], ["O", 0.3594, 0.8269, 0.6654], ["O", 0.0078, 0.0254, 0.9655], ["O", 0.0759, 0.3829, 0.8852], ["O", 0.8001, 0.9353, 0.7578], ["Be", 0.6417, 0.3564, 0.6782], ["O", 0.3123, 0.9832, 0.9183], ["Si", 0.9114, 0.9783, 0.7301], ["Si", 0.9463, 0.0208, 0.8325], ["O", 0.9492, 0.956, 0.8626], ["Si", 0.2123, 0.8339, 0.6599], ["Be", 0.5322, 0.1733, 0.6396], ["Be", 0.3387, 0.0702, 0.7978], ["Be", 0.3653, 0.8845, 0.8447], ["O", 0.1841, 0.8353, 0.6255], ["O", 0.012, 0.1925, 0.9179], ["O", 0.6831, 0.3234, 0.9638], ["Be", 0.0203, 0.8598, 0.7894], ["Si", 0.0776, 0.5006, 0.7363], ["O", 0.5325, 0.725, 0.669], ["Si", 0.521, 0.1517, 0.8449], ["Si", 0.9278, 0.5768, 0.6496], ["O", 0.3617, 0.6696, 0.6257], ["O", 0.363, 0.1572, 0.6289], ["O", 0.863, 0.9058, 0.9208], ["Si", 0.3333, 0.9963, 0.9526], ["O", 0.6553, 0.8554, 0.8738], ["O", 0.6029, 0.4851, 0.8109], ["O", 0.4085, 0.5688, 0.807], ["Be", 0.7754, 0.2708, 0.9482], ["Be", 0.6658, 0.13, 0.6833], ["O", 0.1956, 0.9781, 0.7796], ["O", 0.7779, 0.0012, 0.8266], ["Si", 0.382, 0.3125, 0.7126], ["Be", 0.9583, 0.2252, 0.7028], ["Be", 0.2805, 0.6954, 0.8909], ["O", 0.2775, 0.8867, 0.7351], ["O", 0.2831, 0.4864, 0.6695], ["Be", 0.1583, 0.6591, 0.9503], ["O", 0.4528, 0.2261, 0.7853], ["O", 0.9887, 0.5003, 0.6273], ["Be", 0.8902, 0.3846, 0.6922], ["O", 0.7536, 0.6127, 0.7395], ["O", 0.2929, 0.4417, 0.9206], ["Si", 0.5192, 0.8783, 0.6489], ["O", 0.1488, 0.3123, 0.6253], ["O", 0.8203, 0.301, 0.9164], ["O", 0.8305, 0.1427, 0.8737], ["O", 0.3196, 0.1301, 0.9655], ["Si", 0.4343, 0.7293, 0.8005], ["O", 0.5994, 0.817, 0.787], ["O", 0.4707, 0.5043, 0.9656], ["O", 0.7471, 0.4191, 0.775], ["Si", 0.0044, 0.175, 0.6397], ["Be", 0.2945, 0.1194, 0.6605], ["Si", 0.4176, 0.5889, 0.649], ["O", 0.413, 0.7939, 0.829], ["Be", 0.3663, 0.2815, 0.765], ["Si", 0.8542, 0.5801, 0.7601], ["O", 0.5095, 0.0074, 0.6266], ["Be", 0.6131, 0.494, 0.7289], ["O", 0.999, 0.1574, 0.7301], ["O", 0.002, 0.0284, 0.6279], ["Si", 0.3513, 0.7867, 0.7416], ["Si", 0.7431, 0.765, 0.9401], ["Si", 0.5545, 0.6897, 0.8849], ["O", 0.3121, 0.1545, 0.7331], ["Be", 0.949, 0.8994, 0.8924], ["O", 0.0408, 0.8316, 0.8977], ["O", 0.2222, 0.2654, 0.7765], ["O", 0.3983, 0.6658, 0.8897], ["O", 0.3095, 0.632, 0.9641], ["Be", 0.212, 0.3128, 0.6796], ["O", 0.0247, 0.5339, 0.9644], ["O", 0.9625, 0.5525, 0.7386], ["O", 0.6539, 0.316, 0.6259], ["Be", 0.951, 0.0537, 0.9387], ["O", 0.0378, 0.208, 0.6738], ["Si", 0.7022, 0.0047, 0.8581]]}, "definitions": "The barrier for holes is the channel's valence edge less the insulator's, and that for electrons is the insulator's conduction edge less the channel's. By our own rule, the glass's valence edge passes over one filled level for every 20 anions, which in oxides usually puts it 0.2 to 0.7 eV under the highest, and with nitrogen can put it further. Its conduction edge passes over up to as many empty levels that are spread over fewer than ten atoms.", "run_times": ["r²SCAN and HSE06 on the channel's crystal (8 atoms): 8 s on 16 vCPUs (Intel Xeon).", "melt, quench and vibrations of the glass with PET-MAD, 6 runs (130 atoms): 3,384 to 3,526 s each on 4 vCPUs (AMD EPYC).", "r²SCAN relaxation of the glass in the DFT code, 6 runs (130 atoms): 120 to 765 s each on 16 vCPUs (AMD EPYC, Intel Xeon).", "levels of the glass in the DFT code, once with HSE06 and twice with dielectric-dependent PBE0, 6 runs (130 atoms): 273 to 659 s each on 16 vCPUs (AMD EPYC, Intel Xeon).", "melt and quench of the insulator on the channel with PET-MAD, 10 runs (300 atoms): 1,298 to 2,126 s each on 16 vCPUs (AMD EPYC).", "r²SCAN relaxation of the stack in the DFT code, 10 runs (396 atoms): 150 to 310 s each on 16 vCPUs (AMD EPYC, Intel Xeon)."]}